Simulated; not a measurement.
{"formula": "Pd5AuSb", "space_group": "P4/mmm", "property": "orbital make-up of the electronic states", "method": {"name": "r²SCAN, with Löwdin's projections of the states", "program": "our DFT code", "known_error": "In our tests on 61 crystals, our DFT code and VASP agreed within 0.05 eV on a centre and 1 point on a share nine times in ten, but another choice of orbitals often changes a share by 10 to 60% of itself, and typically moves a centre by 0.1 eV, or by 0.3 for an early metal's d and 0.7 for a metal's p."}, "notes": ["Our DFT code projects the states on free atoms' orbitals, made orthogonal by Löwdin's method, and our own script averages over energy, so counts and shares are approximate.", "A shell's centre is the mean energy of the middle 80% of its filled states, over all its element's atoms, and its marks are the means around their 10% and 90% points. Its count includes its share of the bonds, so a formally empty shell has one too.", "Energies are from the Fermi level, and states are counted down to −12 eV, or −17 for Sb 5s and Sb 5p. A shell may have gaps between its marks, so its centre is a mean and needn't be a level. Weight in a distant band can pull a mark far out, and the centre too.", "Densities of states are of both spins, and are converged to about 5%, except beside narrow peaks and in dips. Those at the Fermi level are averaged over about 0.1 eV, so beside a steep edge they take in its tail.", "The rest of the states lies in shells that aren't named, such as most elements' outer s, or in no orbital, as between the atoms. Most metals' empty p shells aren't projected on, so their neighbours' counts and shares take in part of that weight.", "These states are calculated without spin–orbit coupling, which would split Au 5d and Sb 5p."], "structure": {"cell": {"a": 4.015, "c": 7.398}, "sites": [["Pd", "1a", 0, 0, 0], ["Pd", "4i", 0, 0.5, 0.2703], ["Au", "1c", 0.5, 0.5, 0], ["Sb", "1b", 0, 0, 0.5]], "relaxed_in": "r²SCAN", "starting_structure": "a calculated one from the Alexandria database"}, "values": {"filled_shells": {"Pd 4d": {"electrons_per_atom": 9.4, "centre_eV": -2.57, "lower_mark_eV": -4.8, "upper_mark_eV": -0.9}, "Au 5d": {"electrons_per_atom": 9.7, "centre_eV": -3.96, "lower_mark_eV": -5.2, "upper_mark_eV": -1.3}, "Sb 5s": {"electrons_per_atom": 1.5, "centre_eV": -10.33, "lower_mark_eV": -11.2, "upper_mark_eV": -3.9}, "Sb 5p": {"electrons_per_atom": 3.1, "centre_eV": -4.43, "lower_mark_eV": -5.9, "upper_mark_eV": -1.2}}, "states_at_the_fermi_level_per_eV_per_atom": 0.43, "mean_states_per_eV_per_atom_in_ranges_from_the_fermi_level": {"−1.5 to 0 eV": 1.33, "−0.3 to 0 eV": 0.51, "0 to 0.3 eV": 0.43, "0 to 1.5 eV": 0.31}, "shares_at_the_fermi_level_percent": {"Pd 4d": 54, "Sb 5p": 16, "Au 5d": 8, "Sb 5s": 3, "the rest": 19}, "states_at_the_fermi_level_per_eV_per_atom_of_its_element": {"Pd 4d": 0.33, "Au 5d": 0.25, "Sb 5s": 0.087, "Sb 5p": 0.48}}, "ground_state": {"method": "r²SCAN", "program": "our DFT code", "energy_above_hull_meV_per_atom": 37, "magnetic_order": "none"}, "notes_on_the_results": {"notes": ["Within 1.5 eV of the Fermi level the density of states, per eV and atom and averaged over about 0.1 eV, is highest (2.14) at −1.00 eV. Within 1.5 eV of the Fermi level it is lowest (0.23) at +0.95 eV."]}, "run_times": {"this_property": ["Our DFT code, r²SCAN single point with density of states (7 atoms, 405 k-points, 2,304-point k-mesh for the density of states): 29 s on 4 vCPUs (AMD EPYC)."]}}